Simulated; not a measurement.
{"formula": "AcMn3Ga4O12", "space_group": "Im-3", "property": "relaxed structure and formation energy", "method": {"name": "r²SCAN+U (U = 1.7 eV on Mn)", "program": "dft", "known_error": "On oxides and halides with a U in our tests, it missed measured formation enthalpies by 0.03 eV per atom and volumes by 1% on average."}, "notes": ["A learned potential took the relaxation's first steps, and DFT finished it. No distortion of lower symmetry was looked for, except any that an order of spins or orbitals brings, so the crystal may be unstable against one.", "The values with spin–orbit coupling rest on a further run, with no atom moved and the spins started along c. All the others leave it out.", "The hull is built from a list of measured and predicted phases of these elements, in the same method. Most of those were relaxed by a learned potential and then loosely by DFT, which in a few left the potential's cell as it was.", "The energies of the metals with a U, and of O₂, F₂ and Cl₂, each have a shift that is fitted to measured formation enthalpies.", "The formation energy is relative to Mn's fitted energy, α-Ga, fcc Ac and O₂'s fitted energy.", "Our list of phases has no other structure of this formula, so none was compared.", "Actinium has no stable isotope, so this crystal is radioactive.", "Its gap is called direct or indirect in the zone of the magnetic cell, which is twice as large as the crystal's primitive cell and folds its bands.", "In our tests on oxides, the gap in r²SCAN with a U missed measured ones by 0.5 eV on average, and was about as often too wide as too narrow.", "r²SCAN+U can choose the wrong magnetic order, or give one to a crystal that really has none."], "caution": "Some of these results are doubtful; see the notes after them.", "structure": {"cell": {"a": 7.456}, "sites": [["Mn", "6b", 0, 0.5, 0.5], ["Ga", "8c", 0.25, 0.25, 0.25], ["Ac", "2a", 0, 0, 0], ["O", "24g", 0, 0.1781, 0.3119]], "relaxed_in": "r²SCAN+U (U = 1.7 eV on Mn)", "before_relaxation": {"source": "a calculated one from the Alexandria database", "space_group": "Im-3", "cell": {"a": 7.555}, "sites": [["Mn", "6b", 0, 0.5, 0.5], ["Ga", "8c", 0.25, 0.25, 0.25], ["Ac", "2a", 0, 0, 0], ["O", "24g", 0, 0.1779, 0.3109]]}}, "values": {"formation_energy_eV_per_atom": -2.324, "energy_above_hull_meV_per_atom": 23, "band_gap_eV": 2.91, "gap_is_direct": true, "least_direct_gap_eV": 2.91, "density_g_per_cm3": 6.91, "volume_Å3_per_atom": 10.36, "magnetic_order": "antiferromagnetic", "kind_of_order_is_decided_in_this_method": true, "net_moment_μB_per_formula_unit": 0.0, "formation_energy_with_spin_orbit_eV_per_atom": -2.323, "band_gap_with_spin_orbit_eV": 2.83, "dimensions_of_bonding": 3, "is_polar": false, "nearest_neighbours_Å": {"Mn–O": 1.93, "Ga–O": 1.99, "Ac–O": 2.68}, "neighbours": {"Mn": "8 O (4 at 1.93 and 4 at 2.78 Å) [MnO₄ square, angles 87 to 93°]", "Ga": "6 O at 1.99 Å [GaO₆ octahedron]", "Ac": "12 O at 2.68 Å [AcO₁₂ icosahedron]", "O": "2 Mn at 1.93 and 2.78 Å, 2 Ga at 1.99 Å and 1 Ac at 2.68 Å"}, "shortest_distances_of_other_pairs_Å": {"Mn–Ga": 3.23, "Ga–Ac": 3.23, "Mn–Mn": 3.73, "Mn–Ac": 3.73, "Ga–Ga": 3.73}, "lowest_mixture_of_other_formulas": [{"formula": "Ga2O3", "space_group": "C2/m", "share_of_atoms": 0.5, "formation_energy_eV_per_atom": -2.176, "structure_is_from": "the Materials Project"}, {"formula": "Mn2O3", "space_group": "Pbca", "share_of_atoms": 0.25, "formation_energy_eV_per_atom": -2.018, "structure_is_from": "the Materials Project"}, {"formula": "AcMnO3", "space_group": "R-3c", "share_of_atoms": 0.25, "formation_energy_eV_per_atom": -3.02, "structure_is_by_analogy": true}], "energy_above_that_mixture_meV_per_atom": 23}, "notes_on_the_results": {"notes": ["Through its 8 O, Mn shares edges with 4 Mn, 8 Ga and 2 Ac, and corners with 4 Ac. Through its 6 O, Ga shares faces with 2 Ac, edges with 6 Mn, and corners with 6 Ga (Ga–O–Ga 138°). Through its 12 O, Ac shares faces with 8 Ga, edges with 6 Mn, and corners with 12 Mn.", "Occupations of the d shells' natural orbitals, out of 1 for each spin, with U = 1.7 eV on Mn: Mn, majority 1.00 × 3, 0.98, 0.49 and minority 0.27, 0.10, 0.09, 0.05 × 2.", "The electrons with a U may settle in several states, and this is the lowest that a search found in this cell."]}, "run_times": {"relaxation_and_ground_state": ["The learned potential PET-OMat, first guess at the structure, which DFT may not use (20 atoms): 10 s on 4 vCPUs (AMD EPYC).", "r²SCAN+U single point, 9 runs (spin-polarised): from 33 s (20 atoms, 54 k-points, light settings) to 83 s (20 atoms, 6×6×6 k-mesh) on 4 vCPUs (Intel Xeon), summing to 7.3 min.", "r²SCAN+U single point, 2 runs (40 atoms, spin-polarised): 7 s (3×3×3 k-mesh, light settings) and 37 s (108 k-points) on 16 vCPUs.", "r²SCAN+U search for the lowest filling of the orbitals, 2 runs (spin-polarised, light settings): 29 s (40 atoms, 2×2×2 k-mesh) and 40 s (20 atoms, 3×3×3 k-mesh) on 4 vCPUs (Intel Xeon).", "r²SCAN+U relaxation (20 atoms, 4×4×4 k-mesh, spin-polarised, 6 steps): 46 s on 16 vCPUs (Intel Xeon).", "r²SCAN+U single point with band energies, 3 runs (40 atoms, spin-polarised): from 11 s (3×3×3 k-mesh, bands at 7 k-points) to 45 s (108 k-points, bands at 15 k-points) on 16 vCPUs, summing to 79 s.", "r²SCAN+U+SOC single point with band energies (40 atoms, 3×3×3 k-mesh, bands at 7 k-points): 7.8 min on 16 vCPUs (Intel Xeon).", "Together these used 3.4 vCPU-hours."]}}